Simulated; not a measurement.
{"formula": "CuFe5O8", "space_group": "F-43m", "property": "dielectric response", "method": {"name": "PBEsol+U (U = 7 eV on Cu and 3.5 eV on Fe) perturbation theory, at 0 K, in its magnetic order", "program": "dft", "known_error": "In our tests of PBEsol on magnetic insulators, nearly all with a U, the electronic permittivity was typically 17% above the measured one (17 crystals, whose mean errors ran from 5 to 40%), and the static one typically 15% off, mostly too high, and at worst by about 43% (19, many measured at room temperature)."}, "notes": ["The indices and the reflectance, at normal incidence, hold well below the gap and above the vibrations, and the polarisability is by Clausius and Mossotti's relation.", "Tensors have x along a and y in the plane of a and b, and a Born tensor is that of the atom at its site's listed position, with a row for each direction of the field. An element's sites are numbered in the structure's order.", "The listed frequencies are harmonic, at Γ and transverse, with each degenerate set given once. Stability away from Γ wasn't calculated.", "The static permittivity is for a cell that keeps its shape, so it leaves out any part from a piezoelectric strain.", "The remaining notes are on the crystal's structure and ground state.", "r²SCAN binds monovalent Cu in oxides too weakly against divalent Cu and the metal, by about 0.1 eV for each Cu atom in our test against measurement. So it makes Cu₂O unstable against CuO and Cu, though the real one is stable.", "r²SCAN+U can choose the wrong magnetic order, or give one to a crystal that really has none."], "caution": "Some of these results are doubtful; see the notes after them.", "structure": {"cell": {"a": 8.433}, "sites": [["Cu", "4a", 0, 0, 0], ["Fe", "4c", 0.25, 0.25, 0.25], ["Fe", "16e", 0.6276, 0.6276, 0.6276], ["O", "16e", 0.3813, 0.3813, 0.3813], ["O", "16e", 0.8644, 0.8644, 0.8644]], "relaxed_in": "r²SCAN+U (U = 2.5 eV on Fe)", "starting_structure": "a calculated one from the Alexandria database"}, "values": {"static_permittivity": 18.7, "electronic_permittivity": 7.65, "ionic_permittivity": 11.0, "refractive_index": 2.77, "principal_refractive_indices": [2.767, 2.767, 2.767], "birefringence": 0.0, "reflectance_below_the_gap": 0.22, "electronic_polarisability_Å3_per_formula_unit": 24.7, "static_permittivity_tensor": [[18.7, 0, 0], [0, 18.7, 0], [0, 0, 18.7]], "electronic_permittivity_tensor": [[7.65, 0, 0], [0, 7.65, 0], [0, 0, 7.65]], "born_charges_e": [{"site": "Cu", "mean": 1.0}, {"site": "Fe1", "mean": 3.39}, {"site": "Fe2", "mean": 3.53, "tensor": [[3.53, 0.59, 0.59], [0.59, 3.53, 0.59], [0.59, 0.59, 3.53]]}, {"site": "O1", "mean": -2.55, "tensor": [[-2.55, -0.34, -0.34], [-0.34, -2.55, -0.34], [-0.34, -0.34, -2.55]]}, {"site": "O2", "mean": -2.08, "tensor": [[-2.08, 0.12, 0.12], [0.12, -2.08, 0.12], [0.12, 0.12, -2.08]]}], "infrared_active_frequencies_cm-1": [141, 193, 315, 327, 451, 502, 552], "permittivity_that_each_adds": [0.01, 0.83, 5.38, 3.38, 0.05, 1.35, 0.04], "other_optical_frequencies_cm-1": [99, 197, 306, 339, 359, 400, 457, 616, 629], "highest_polar_longitudinal_frequency_cm-1": 589}, "ground_state": {"method": "r²SCAN+U", "program": "dft", "energy_above_hull_meV_per_atom": 56, "magnetic_order": "ferrimagnetic"}, "notes_on_the_results": {"notes": ["In r²SCAN+U the gap is under 0.3 eV, so the crystal was relaxed again in PBEsol+U, with a U of 7 eV on Cu and 3.5 eV on Fe. These results are for that crystal, and the structure that is given is the one from which it began. The new cell is 0.3% larger, and its gap on the k-mesh is 0.65 eV.", "The k-mesh may be coarse for the vibrations. It wasn't refined further, since a small error in their forces would change the static permittivity by under 4%.", "The least direct gap is only 0.87 eV in PBEsol+U, whose gaps are usually too narrow, so the electronic permittivity and the figures that grow with it may be too large. In our tests r²SCAN's ε∞ was 7% above measurement in GaAs, but 29% in Cu₂O, whose band edge has d states.", "Of the 11.0 that the ions add to the mean permittivity, 5.38 comes from the vibration at 315 cm⁻¹ (kinetic energy 58% Fe and 40% O), 3.38 from that at 327 cm⁻¹ (49% Fe and 48% O) and 1.35 from that at 502 cm⁻¹ (87% O and 13% Fe). The lowest vibration that adds 0.1 or more is at 193 cm⁻¹ (86% Fe and 13% O), and adds 0.83. The polar vibrations' mean frequency, weighted by what each adds and taken over inverse squares, is 311 cm⁻¹.", "The lowest optical vibration's kinetic energy is 90% Fe and 10% O, and the highest one's 98% O.", "With so narrow a gap the electronic permittivity can be far off.", "The remaining notes are on the crystal's structure and ground state.", "Learned potentials relaxed some other structures of this formula and put them higher, and DFT didn't calculate them, so one may still be lower.", "The crystal has moments on Cu, which has no U, and in our tests on such compounds so narrow a gap in r²SCAN+U was typically a seventh of HSE06's."]}, "run_times": {"this_property": ["PBEsol+U single point, 3 runs (14 atoms, spin-polarised): from 9 s (4×4×4 k-mesh) to 31 s (8×8×8 k-mesh) on 4 vCPUs (Intel Xeon), summing to 51 s.", "PBEsol+U relaxation (14 atoms, 5×5×5 k-mesh, spin-polarised, 6 steps): 27 s on 4 vCPUs (Intel Xeon).", "PBEsol+U single point with band energies, 2 runs (14 atoms, 7×7×7 k-mesh, spin-polarised): 11 s (bands at 9 k-points) and 44 s (bands at 49 k-points) on 4 vCPUs (Intel Xeon).", "PBEsol+U DFPT Γ-point phonons, permittivity and Born charges with their ground state (14 atoms, 6×6×6 k-mesh, further k-points of its own for the field's response, spin-polarised): 1.7 min on 16 vCPUs (Intel Xeon).", "Together these used 36 vCPU-minutes."]}}